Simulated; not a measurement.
{"property": "core-level binding energies and their shifts (XPS)", "surface": "bare W(110)", "species": "SiMe2(NMe2)2 (bis(dimethylamino)dimethylsilane), after a reaction on the surface. It is split into C5H15N2Si (bonded to the surface's W) and CH3 (bonded to the surface's W). Within the adsorbate 1 Si–C bond opened.", "structure_from": "r²SCAN+rVV10 in our DFT code relaxed it, after a search with a learned potential. That search was for the whole adsorbate and met this product on the way, so other products may lie lower, and the barrier to it wasn't calculated. In that functional it lies at -3.03 eV from the clean slab and the free adsorbate.", "series": ["Core levels of the products of the adsorption of SiMe2(NMe2)2 on the close-packed faces of bare metals, changing the metal", "Core levels of the products of the adsorption of SiMe2(NMe2)2 on the metals, nitrides and oxides that meet in selective deposition, changing the surface"], "slab": "The slab was cut from the bulk crystal, with 4 atomic layers. The lowest 2 are held at the bulk's places. Here its cell has 64 W, Si, 6 C, 18 H and 2 N in all, on 1.13 nm², which makes 0.88 of the added species per nm².", "definition": "A binding energy is the energy that takes one electron out of that atom's core shell, with the other electrons relaxed and the nuclei held, as in the main line of an X-ray photoelectron spectrum (XPS). It counts from the Fermi level. For a shift from a gas, the clean face's work function is added. A shift is this line less the other, so that a positive one is a higher binding energy. Its initial-state part is the change in the depth of the shell's Kohn–Sham level without a hole, and its final-state part is the rest, which is negative where the hole is better screened. Satellites, multiplets and vibrations are left out.", "method": "Plane-wave PAW DFT in VASP 6.6.1, in r²SCAN, RPBE and PBEsol, all on that one structure, with a cutoff of 450 eV, real-space projectors, Gaussian smearing of 0.15 eV, a Γ-centred 3×3 mesh, and the Coulomb kernel cut off across the vacuum. The PAW files are W_sv_GW, Si_GW, C, H and N_GW. Each energy is the difference of two self-consistent total energies, with and without the hole (ΔSCF). The hole is spherical and has no spin, and the rest of the core is frozen. The runs have no spin. The electron goes to the Fermi level. Our own classical correction, for a charge and its mirror image with the calculated dipole, takes out the repulsion of the hole's periodic images. Charges are Bader's, from critic2, and count the hole's own. They're only a rough guide to a shift, since a hole makes its atom's basin swell, and the border between two atoms of one element moves easily. So a species' gain of Bader electrons overstates what the hole draws from the slab, most of all where its atom is bonded to the surface. A bond here is a distance within about 0.4 Å of the sum of two covalent radii. For H that is 0.3 Å, so a line's fragment may be named without an H that bridges to the surface.", "scale": "The calculation gives only differences, so each functional is made to match one measured line of each element, which no shift depends on: Si 2p3/2 at 107.1 eV in SiH4 gas (our estimate from the 107.3 eV that Ozaki et al., 2016 give for Si 2p, which we take for the doublet's centre); N 1s at 405.52 eV in NH3 gas (as given by Jana and Herbert, 2023); C 1s at 290.84 eV in CH4 gas (as given by Wang and Chong, 2025); W 4f7/2 at 31.4 eV from the Fermi level in tungsten (as given by the X-Ray Data Booklet).", "known_errors": "Our lab check was on faces of metals, clean and with atoms or small molecules. r²SCAN missed 19 measured shifts of the substrate's own top atoms by 0.07 eV on average, or 20% of their mean size (RPBE by 0.06 eV and PBEsol by 0.06 eV), and by 0.1 at most, and had the right sign in 15 of the 15 of 0.2 eV or more. It missed 34 binding energies by 0.20 eV on average, or 0.05% (RPBE by 0.26 eV and PBEsol by 0.27 eV), and by 0.7 at most. In a change of those from one species or surface to another it missed by 0.29 eV, or 23% of the changes' mean size. That met our own marks. It had no case like this one, with such a species on this sort of substrate, so these values' errors may be larger. On the molecules by which we chose the PAW files, r²SCAN's shifts differed on average from those of all-electron PySCF, whose whole core relaxes, by 0.18 eV for Si (7%; 6 molecules; 0.11 eV in the final-state part alone), 0.04 eV for N (1%; 8 molecules; 0.02 eV in the final-state part alone), 0.05 eV for C (1%; 10 molecules; 0.03 eV in the final-state part alone) and 0.07 eV for W (1%; 4 molecules; 0.03 eV in the final-state part alone). In tests on Al, Cu or Ru, a line moved by 0.02 eV on average and 0.07 at most with the holes twice as far apart, at the same coverage (6 holes, in PBEsol); by 0.01 eV on average and 0.02 at most with a finer k-mesh (6 holes, in PBEsol); by 0.04 eV on average and 0.14 at most with a cutoff of 600 eV and exact projectors (6 holes, in r²SCAN). At the top of a tall species the holes' distance moved one by 0.11 eV. No thicker slab of a metal was tested. No shift of a surface species from a free molecule was checked against measurements, and such a one also has the error of the face's vacuum level. The lines are for this coverage, and include the field of the species in the other cells. In three PBEsol tests outside metals, a quarter of the coverage moved a line by 0.14 to 0.37 eV, or 14 to 27% of the species' change to the vacuum level. A line also depends on its structure: bonds 0.02 Å shorter moved one molecule's Hf 4f by 0.22 eV.", "not_calculated": "The lines of 1 further sort of atom in or beside the species.", "substrate": {"about": "Its own lines are of a hole in a supercell of 64 atoms of the bulk crystal, at the slab's calculated lattice. The scales' crystals have lattices of their own, so even a pure metal's line can differ a little from the one that sets its scale.", "binding_energy_eV": {"W 4f7/2": {"r²SCAN": 31.39, "RPBE": 31.39, "PBEsol": 31.39}}, "clean_face's_work_function_eV": {"r²SCAN": 4.92, "RPBE": 4.68, "PBEsol": 4.92}, "work_function_with_the_species_in_r²SCAN_eV": 3.61}, "lines": [{"line": "Si 2p3/2", "atom": "Si1", "which_is": "Si in C5H15N2Si, bonded to 2 N and C, and to 2 W of the surface", "atoms_like_it_with_itself": 1, "bond_lengths_ang": {"N": [1.74, 1.87], "C": [1.91], "surface W": [2.55, 2.85]}, "height_over_the_clean_face's_outermost_heavy_atom_ang": 2.3, "binding_energy_eV": {"r²SCAN": 100.2, "RPBE": 100.23, "PBEsol": 100.24}, "shifts": [{"from": "free SiMe2(NMe2)2's Si bonded to 2 N and 2 C", "eV": {"r²SCAN": -0.82, "RPBE": -0.94, "PBEsol": -0.75}, "initial-state_part_in_r²SCAN_eV": 1.84, "final-state_part_in_r²SCAN_eV": -2.66}], "in_r²SCAN": {"bader_charge_without_and_with_the_hole_e": [1.89, 1.35], "species'_gain_of_bader_electrons_with_the_hole": 0.92, "correction_for_the_hole's_images_already_included_eV": -0.01}}, {"line": "N 1s", "atom": "N2", "which_is": "N in C5H15N2Si, bonded to 2 C and Si, and to W of the surface", "atoms_like_it_with_itself": 1, "bond_lengths_ang": {"C": [1.47, 1.48], "Si": [1.87], "surface W": [2.26]}, "height_over_the_clean_face's_outermost_heavy_atom_ang": 2.4, "binding_energy_eV": {"r²SCAN": 398.97, "RPBE": 399.01, "PBEsol": 399.14}, "shifts": [{"from": "free SiMe2(NMe2)2's N bonded to 2 C and Si", "eV": {"r²SCAN": 0.23, "RPBE": 0.09, "PBEsol": 0.24}, "initial-state_part_in_r²SCAN_eV": 2.75, "final-state_part_in_r²SCAN_eV": -2.52}], "in_r²SCAN": {"bader_charge_without_and_with_the_hole_e": [-1.46, -1.32], "species'_gain_of_bader_electrons_with_the_hole": 0.59, "correction_for_the_hole's_images_already_included_eV": -0.03}}, {"line": "C 1s", "atom": "C3", "which_is": "C in CH3, bonded to 3 H, and to 3 W of the surface", "atoms_like_it_with_itself": 1, "bond_lengths_ang": {"H": [1.11, 1.12, 1.12], "surface W": [2.27, 2.42, 2.43]}, "height_over_the_clean_face's_outermost_heavy_atom_ang": 1.7, "binding_energy_eV": {"r²SCAN": 284.5, "RPBE": 284.56, "PBEsol": 284.59}, "shifts": [{"from": "free SiMe2(NMe2)2's C bonded to 3 H and Si", "eV": {"r²SCAN": -0.16, "RPBE": -0.31, "PBEsol": -0.12}, "initial-state_part_in_r²SCAN_eV": 2.98, "final-state_part_in_r²SCAN_eV": -3.14}], "in_r²SCAN": {"bader_charge_without_and_with_the_hole_e": [-0.56, -1.29], "species'_gain_of_bader_electrons_with_the_hole": 0.63, "correction_for_the_hole's_images_already_included_eV": 0.0}}, {"line": "C 1s", "atom": "C4", "which_is": "C in C5H15N2Si, bonded to 3 H and Si, and to W of the surface", "atoms_like_it_with_itself": 1, "bond_lengths_ang": {"H": [1.09, 1.09, 1.13], "Si": [1.91], "surface W": [2.67]}, "height_over_the_clean_face's_outermost_heavy_atom_ang": 2.8, "binding_energy_eV": {"r²SCAN": 283.96, "RPBE": 284.01, "PBEsol": 284.04}, "shifts": [{"from": "free SiMe2(NMe2)2's C bonded to 3 H and Si", "eV": {"r²SCAN": -0.7, "RPBE": -0.86, "PBEsol": -0.68}, "initial-state_part_in_r²SCAN_eV": 2.0, "final-state_part_in_r²SCAN_eV": -2.7}], "in_r²SCAN": {"bader_charge_without_and_with_the_hole_e": [-0.75, -1.41], "species'_gain_of_bader_electrons_with_the_hole": 0.62, "correction_for_the_hole's_images_already_included_eV": -0.02}}, {"line": "N 1s", "atom": "N5", "which_is": "N in C5H15N2Si, bonded to 2 C and Si", "atoms_like_it_with_itself": 1, "bond_lengths_ang": {"C": [1.45, 1.45], "Si": [1.74]}, "height_over_the_clean_face's_outermost_heavy_atom_ang": 3.6, "binding_energy_eV": {"r²SCAN": 398.28, "RPBE": 398.31, "PBEsol": 398.42}, "shifts": [{"from": "free SiMe2(NMe2)2's N bonded to 2 C and Si", "eV": {"r²SCAN": -0.46, "RPBE": -0.61, "PBEsol": -0.47}, "initial-state_part_in_r²SCAN_eV": 1.49, "final-state_part_in_r²SCAN_eV": -1.95}], "in_r²SCAN": {"bader_charge_without_and_with_the_hole_e": [-1.54, -1.31], "species'_gain_of_bader_electrons_with_the_hole": 0.64, "correction_for_the_hole's_images_already_included_eV": -0.1}}, {"line": "C 1s", "atom": "C6", "which_is": "C in C5H15N2Si, bonded to 3 H and N", "atoms_like_it_with_itself": 4, "bond_lengths_ang": {"H": [1.09, 1.1, 1.1], "N": [1.45]}, "height_over_the_clean_face's_outermost_heavy_atom_ang": 5.0, "doubt": "With a hole in every cell the work function is under 2 eV, so the species probably draws too many electrons. In one such test, putting the holes twice as far apart cut those by 30%, and the line by 0.11 eV. The hole draws much of an electron from the slab, although it lies over 4 Å above the surface. That state may be weak in a spectrum, whose main line would then lie higher.", "binding_energy_eV": {"r²SCAN": 286.08, "RPBE": 286.11, "PBEsol": 286.05}, "shifts": [{"from": "free SiMe2(NMe2)2's C bonded to 3 H and N", "eV": {"r²SCAN": -0.04, "RPBE": -0.17, "PBEsol": -0.05}, "initial-state_part_in_r²SCAN_eV": 1.45, "final-state_part_in_r²SCAN_eV": -1.49}], "in_r²SCAN": {"bader_charge_without_and_with_the_hole_e": [0.35, -0.75], "species'_gain_of_bader_electrons_with_the_hole": 0.62, "range_of_the_like_atoms'_initial-state_shifts_from_this_one_eV": [-0.32, 0.33], "correction_for_the_hole's_images_already_included_eV": -0.21}}, {"line": "W 4f7/2", "atom": "W7", "which_is": "surface W bonded to H and 10 W, and to C and Si of the species", "atoms_like_it_with_itself": 1, "bond_lengths_ang": {"H": [2.11], "W": "2.73 to 3.19", "species C": [2.67], "species Si": [2.85]}, "height_over_the_clean_face's_outermost_heavy_atom_ang": 0.1, "binding_energy_eV": {"r²SCAN": 31.32, "RPBE": 31.33, "PBEsol": 31.34}, "shifts": [{"from": "the substrate's own line", "eV": {"r²SCAN": -0.07, "RPBE": -0.06, "PBEsol": -0.05}, "initial-state_part_in_r²SCAN_eV": 0.07, "final-state_part_in_r²SCAN_eV": -0.14}], "in_r²SCAN": {"bader_charge_without_and_with_the_hole_e": [0.11, -0.49], "correction_for_the_hole's_images_already_included_eV": 0.0}}, {"line": "W 4f7/2", "atom": "W8", "which_is": "surface W bonded to H and 10 W, and to C of the species", "atoms_like_it_with_itself": 2, "bond_lengths_ang": {"H": [2.2], "W": "2.70 to 3.16", "species C": [2.42]}, "height_over_the_clean_face's_outermost_heavy_atom_ang": 0.0, "binding_energy_eV": {"r²SCAN": 31.21, "RPBE": 31.21, "PBEsol": 31.22}, "shifts": [{"from": "the substrate's own line", "eV": {"r²SCAN": -0.18, "RPBE": -0.18, "PBEsol": -0.17}, "initial-state_part_in_r²SCAN_eV": -0.02, "final-state_part_in_r²SCAN_eV": -0.16}], "in_r²SCAN": {"bader_charge_without_and_with_the_hole_e": [0.12, -0.46], "correction_for_the_hole's_images_already_included_eV": 0.0}}, {"line": "W 4f7/2", "atom": "W9", "which_is": "surface W bonded to 10 W, and to C of the species", "atoms_like_it_with_itself": 1, "bond_lengths_ang": {"W": "2.67 to 3.17", "species C": [2.27]}, "height_over_the_clean_face's_outermost_heavy_atom_ang": 0.0, "binding_energy_eV": {"r²SCAN": 31.18, "RPBE": 31.19, "PBEsol": 31.2}, "shifts": [{"from": "the substrate's own line", "eV": {"r²SCAN": -0.21, "RPBE": -0.2, "PBEsol": -0.19}, "initial-state_part_in_r²SCAN_eV": -0.1, "final-state_part_in_r²SCAN_eV": -0.11}], "in_r²SCAN": {"bader_charge_without_and_with_the_hole_e": [0.23, -0.36], "correction_for_the_hole's_images_already_included_eV": 0.0}}, {"line": "W 4f7/2", "atom": "W10", "which_is": "surface W bonded to 10 W, and to Si of the species", "atoms_like_it_with_itself": 1, "bond_lengths_ang": {"W": "2.70 to 3.17", "species Si": [2.55]}, "height_over_the_clean_face's_outermost_heavy_atom_ang": 0.0, "binding_energy_eV": {"r²SCAN": 30.92, "RPBE": 30.96, "PBEsol": 30.96}, "shifts": [{"from": "the substrate's own line", "eV": {"r²SCAN": -0.47, "RPBE": -0.43, "PBEsol": -0.43}, "initial-state_part_in_r²SCAN_eV": -0.37, "final-state_part_in_r²SCAN_eV": -0.1}], "in_r²SCAN": {"bader_charge_without_and_with_the_hole_e": [0.01, -0.64], "correction_for_the_hole's_images_already_included_eV": 0.0}}], "agreement_of_the_functionals": {"shifts_whose_sign_they_agree_on": 7, "shifts_whose_sign_they_disagree_on": 0, "other_shifts_within_0.1_eV_of_zero_in_one_or_more": 3, "their_mean_span": "0.11 eV, or 32% of the shifts' mean size"}, "clean_face's_top_atoms'_binding_energies_in_r²SCAN_eV": ["W bonded to 10 W, 0.0 Å deep: 31.16", "W bonded to 14 W, 2.2 Å deep: 31.40"], "structure": {"about": "In Å, with z along the outward normal. The atoms with lines are numbered, and the rest of the species and the slab's nearest atoms follow.", "cell_ang": [[10.951, 0.0, 0.0], [-3.65, 10.325, 0.0], [0.0, 0.0, 23.0]], "atoms": ["Si1 0.00 0.00 0.00", "N2 0.05 1.87 0.13", "C3 0.40 -4.04 -0.56", "C4 -1.79 -0.49 0.48", "N5 0.89 -0.61 1.37", "C6 0.37 -0.51 2.72", "W7 -1.72 -0.63 -2.19", "W8 1.93 -3.22 -2.25", "W9 -0.83 -3.21 -2.27", "W10 1.02 -0.63 -2.25", "H 0.36 -5.09 -0.15", "H 1.37 -3.64 -0.16", "H -0.38 -3.49 -0.01", "H -2.61 -0.67 -0.27", "H -2.25 0.26 1.13", "H -1.72 -1.44 1.01", "C 1.29 2.31 0.79", "C -1.07 2.56 0.80", "H 1.24 2.11 1.87", "H 2.15 1.78 0.38", "H 1.43 3.38 0.62", "H -1.08 2.33 1.87", "H -2.03 2.27 0.36", "H -0.96 3.64 0.67", "C 2.30 -0.92 1.39", "H 2.68 -1.04 0.37", "H 2.48 -1.87 1.91", "H 2.89 -0.14 1.89", "H -0.68 -0.23 2.73", "H 0.92 0.25 3.31", "H 0.47 -1.46 3.26", "W 0.13 -5.78 -2.25", "W 0.11 1.97 -2.13", "W -1.72 -4.50 -4.43", "W 0.10 -1.92 -4.44", "W 1.02 -4.49 -4.44", "W 1.93 0.69 -4.44", "W 2.85 -1.90 -4.45", "W 4.65 -3.21 -2.27", "W -3.55 -3.21 -2.28", "W 3.74 -0.64 -2.28", "W -2.63 -1.91 -4.44", "W -0.80 0.66 -4.43", "W -2.64 1.99 -2.30", "W 2.90 -5.80 -2.31", "W -4.48 -0.63 -2.30", "W 2.87 1.95 -2.30", "W 3.76 -4.49 -4.44", "W -2.64 -5.78 -2.28", "W -3.53 0.66 -4.43", "W 5.59 -5.77 -2.28"]}, "run_times": ["the ground state of a slab in VASP, in PBEsol and then RPBE and then r²SCAN (91 atoms): 6,611 s on 16 vCPUs (AMD EPYC).", "a core hole of a slab in VASP, in PBEsol and then RPBE and then r²SCAN, 10 runs (91 atoms): 4,665 to 13,315 s each on 16 vCPUs (AMD EPYC, Intel Xeon)."]}